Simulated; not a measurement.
{"molecule": "LaH(vinyl)2", "what": "The cross section and rate for the ionisation of hydridodivinyllanthanum by electrons, with its polarisability, in the gas", "formula": "C4H7La", "ligands": {"vinyl": "vinyl"}, "about": "Each species is calculated as one molecule in vacuum, in its lowest form found. Molecules are chosen to fill series, and some have never been made.", "note": "LaH(vinyl)2 has 2 further La–C contacts at a bonding distance (2.77 Å) and 2 further La–H contacts at a bonding distance (2.44 Å).", "series": ["The ions of MH(vinyl)2, in the gas", "The ions of LaHX2, in the gas", "The ions of LaH₃₋ₙ(vinyl)ₙ, in the gas"], "method": {"structure": "The lowest form found of the neutral, a singlet, from starts that the learned potential OrbMol-v2 proposed. It was relaxed in ωB97X-D3(BJ), in PySCF.", "cross_section": "The binary-encounter-Bethe (BEB) model of Kim and Rudd (Phys. Rev. A 50, 3954), a formula with no fitted constant, on the binding and kinetic energies of Hartree–Fock orbitals from PySCF 2.15.1. Those are in def2-TZVP. The level with the largest share (98%) of the orbital that ωB97X-D3(BJ)'s ion lacks is moved to ωB97M-V's vertical ionisation energy, as is any that lies above that, and the others keep Hartree–Fock's energies, which are often too deep. The rates depend strongly on those levels, so they're rougher than the peak. It's the total over all the ions that a collision gives, but leaves out excitation followed by autoionisation. Orbitals of like energies are listed together. Atoms beyond Ne have that basis uncontracted, and SBKJC core potentials, after Huo and Kim (Chem. Phys. Lett. 319, 576). Ionisation from those cores is left out.", "on_G₀W₀'s_levels": "The same sum, on ωB97X-D3(BJ)'s orbitals in that basis, with their binding energies from PySCF's G₀W₀ (density-fitted, by analytic continuation), and with no level moved. Each estimates a band of the photoelectron spectrum, without spin–orbit coupling, though beyond about 20 eV a real band often breaks up into satellites. Levels that DFT puts deeper than 40 eV only keep DFT's energies, and are marked so. A level's make-up is Löwdin's, in the free atoms' orbitals.", "dipole_and_polarisability": "ωB97M-V without its VV10 term, in PySCF, with all electrons in x2c-TZVPPall and diffuse functions. The polarisability is the electronic part alone, from the dipole in small static fields."}, "checks_against_measurements": ["On 1 measured peak cross section of a transition metal's compound, BEB on Hartree–Fock's levels is off by 0.30 Å² (2.0%), but that is too few to judge. BEB on G₀W₀'s levels is off by 9.7%.", "The rates, and the cross sections away from the peak, aren't checked.", "On 23 measured first photoelectron bands of transition metals' compounds (mostly closed shells), G₀W₀ is off by a mean of 0.25 eV (2.6%) and at most 0.7 eV, which passes the limit of 5% that was set beforehand. Their deeper levels aren't checked.", "On 16 measured polarisabilities (of hydrides, halides, three metallocenes and OsO4), ωB97M-V is off by a mean of 0.31 Å³ (3.6%), which passes the limit of 6% that was set beforehand, as do its trends. It had no case like this one, so this counts as unchecked."], "vertical_ionisation_energy_eV": {"ωB97M-V": 8.5, "PBE0-D3(BJ)": 8.13, "r²SCAN-D4": 7.87, "B2GP-PLYP-D3(BJ)": 8.26, "CCSD(T)": 8.34}, "Hartree–Fock_orbitals_[binding_eV,kinetic_eV,electrons]": [[9.1, 15.7, 2, "moved to the ionisation energy"], [9.5, 29.7, 2], [9.7, 28.7, 2], [10.3, 25.3, 4], [14.6, 31.2, 4], [16.6, 28.0, 4], [20.5, 32.9, 4], [26.4, 34.7, 4], [27.6, 23.8, 2], [28.9, 29.6, 4], [48.3, 17.0, 2], [305.1, 435.9, 8]], "BEB_cross_section_Å²": {"10 eV": 0.552, "12 eV": 2.24, "15 eV": 4.59, "20 eV": 8.07, "30 eV": 12.5, "50 eV": 16.0, "70 eV": 16.4, "100 eV": 15.6, "200 eV": 12.0, "500 eV": 6.85, "1000 eV": 4.11}, "its_peak": {"eV": 66, "Å²": 16.4}, "BEB_rate_coefficient_for_Maxwellian_electrons_m³_per_s": {"kT = 2 eV": {"value": 1e-15, "with_the_methods'_highest_and_lowest_ionisation_energies": [1e-15, 1.3e-15]}, "kT = 3 eV": {"value": 6.3e-15, "with_the_methods'_highest_and_lowest_ionisation_energies": [6.3e-15, 7.3e-15]}, "kT = 5 eV": {"value": 3.2e-14, "with_the_methods'_highest_and_lowest_ionisation_energies": [3.2e-14, 3.5e-14]}, "kT = 10 eV": {"value": 1.4e-13, "with_the_methods'_highest_and_lowest_ionisation_energies": [1.4e-13, 1.4e-13]}}, "on_G₀W₀'s_levels": {"G₀W₀_levels_[binding_eV,kinetic_eV,electrons,make-up]": [[8.4, 17.1, 2, "59% H 1s, 21% La 5d"], [8.9, 29.7, 4, "58% C 2p"], [10.2, 26.4, 4, "90% C 2p"], [13.5, 31.9, 4, "58% C 2p, 34% H 1s"], [15.3, 28.4, 4, "64% C 2p, 27% H 1s"], [18.4, 33.8, 4, "33% C 2p, 32% H 1s"], [23.2, 40.0, 4, "51% C 2s"], [25.0, 23.7, 2, "94% La 5p"], [25.8, 25.1, 4, "76% La 5p"], [43.5, 17.2, 2, "95% La 5s", "DFT's"], [279.1, 435.5, 8, "99% C 1s", "DFT's"]], "BEB_cross_section_Å²": {"10 eV": 0.88, "12 eV": 2.7, "15 eV": 5.29, "20 eV": 9.2, "30 eV": 14.2, "50 eV": 17.8, "70 eV": 18.2, "100 eV": 17.2, "200 eV": 13.1, "500 eV": 7.45, "1000 eV": 4.46}, "its_peak": {"eV": 64, "Å²": 18.2}, "BEB_rate_coefficient_for_Maxwellian_electrons_m³_per_s": {"kT = 2 eV": 1.2e-15, "kT = 3 eV": 7.5e-15, "kT = 5 eV": 3.7e-14, "kT = 10 eV": 1.6e-13}, "agreement": "Its first level, at 8.42 eV, is 1% below ωB97M-V's vertical ionisation energy. Its peak is 11% above that on Hartree–Fock's levels, and its rate at kT = 3 eV is 19% above theirs."}, "in_ωB97M-V": {"dipole_moment_D": 3.27, "mean_polarisability_Å³": 15.0}, "atoms_in_ωB97X-D3(BJ)_Å": "La 0.000 0.000 0.000; H 1.181 1.063 -1.451; C -2.242 1.265 -1.035; C -2.260 0.914 0.254; H -3.070 1.664 -1.619; H -1.324 1.206 -1.664; H -3.209 1.042 0.774; C 0.248 -2.262 -1.588; C 0.110 -2.434 -0.270; H 0.247 -3.034 -2.355; H 0.414 -1.262 -2.052; H -0.021 -3.461 0.069", "run_times": ["ωB97X-D3(BJ) relaxations of a neutral species, with its vibrations, and its single points in four functionals and with spin–orbit coupling, and its ions at that structure, its Hartree–Fock orbitals and its dipole in small fields, in PySCF (12 atoms): 652 s on 8 vCPUs (AMD EPYC).", "ωB97X-D3(BJ) single points of a neutral and its cation, with the neutral's Hartree–Fock orbitals and G0W0 levels, in PySCF (12 atoms): 56 s on 4 vCPUs (AMD EPYC)."]}